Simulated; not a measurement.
{"formula": "Li2FeSnO4", "space_group": "C2/c", "property": "Bader charges", "method": {"name": "r²SCAN+U (U = 2.5 eV on Fe), with Bader's analysis of the density", "program": "our DFT code", "known_error": "In our tests on over 100 crystals, our DFT code's and VASP's mean charges of an element differed by 0.01 e in the median, and by about 0.3 e at most, in perchlorates, where our DFT code's match a calculation with all the electrons."}, "notes": ["A Bader charge is not an oxidation state: in a salt it's usually smaller, and in an alloy it also counts how the atoms share the space.", "Our own script averages the atoms' charges, and gives any maximum of the density on a bond between two like atoms of a non-metal or metalloid to those atoms.", "The values leave out spin–orbit coupling.", "The remaining notes are on the crystal's structure and ground state.", "In our tests on oxides, the gap in r²SCAN with a U missed measured ones by 0.5 eV on average, and was about as often too wide as too narrow.", "r²SCAN+U can choose the wrong magnetic order, or give one to a crystal that really has none."], "caution": "The crystal's structure or ground state is in some doubt; see the notes after the results.", "values": {"mean_charges_e": {"Li": 0.91, "Fe": 1.41, "Sn": 2.47, "O": -1.43}, "mean_basin_volumes_Å3": {"Li": 3.2, "Fe": 9.4, "Sn": 9.7, "O": 14.0}}, "structure": {"cell": {"a": 8.416, "b": 8.789, "c": 6.056, "beta": 133.19}, "sites": [["Li", "4a", 0, 0, 0], ["Li", "4c", 0.25, 0.25, 0], ["Fe", "4b", 0, 0.5, 0], ["Sn", "4d", 0.25, 0.25, 0.5], ["O", "8f", 0.0116, 0.2478, 0.0239], ["O", "8f", 0.2428, 0.4825, 0.498]], "relaxed_in": "r²SCAN+U (U = 2.5 eV on Fe)", "starting_structure": "a calculated one from the Materials Project"}, "ground_state": {"method": "r²SCAN+U", "program": "our DFT code", "energy_above_hull_meV_per_atom": 35, "magnetic_order": "antiferromagnetic"}, "notes_on_the_results": {"notes": ["The remaining notes are on the crystal's structure and ground state.", "The lowest calculated mixture of competing phases rests on the fitted energy of Fe, with which that metal's compounds are usually off by 0.1 eV for each of its atoms, and seldom by over 0.3. Alloys and other metal-rich compounds of Fe are left out in r²SCAN+U, and one of them might lower the mixture."]}, "run_times": {"this_property": ["Our DFT code, r²SCAN+U single point with Bader charges (32 atoms, 108 k-points, spin-polarised): 93 s on 16 vCPUs (Intel Xeon)."]}}